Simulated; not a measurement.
{"formula": "Ta4NbW3", "space_group": "Pmmm", "property": "optical response and colour of a metal", "method": {"name": "r²SCAN", "program": "dft", "known_error": "In our tests on 21 metals, its reflectance near 633 nm missed the measured one by 4 percentage points in the median, but by 19 to 28 in copper, TiN and AuAl₂, and in an earlier test by 38 in VN."}, "notes": ["The spectrum is that of independent particles, without local fields or spin–orbit coupling. The free electrons' damping isn't calculated, but taken as 0.1 eV. The transitions between bands are smeared by 0.1 eV, and their lifetimes, which would smooth peaks and dips, are left out.", "A reflectance is a flat surface's at normal incidence, and the colour is that of its mirror reflection in daylight. They and ε are means over polarisations. The film is free-standing and has that mean ε, and the sunlight is AM1.5G. The sphere is far smaller than the wavelength, and a value for a range is a mean over photon energy.", "The lowest plasmon is taken as the first energy at which ε₁ rises through zero with an ε₂ under 2, or under 5 if that zero is sharp. The strongest peak of energy loss can lie far higher. Over 8 eV ε₁ often grazes zero, so the plasmon can be many eV wide, and another zero could have counted. Its energy hasn't been tested against measurement."], "values": {"unscreened_plasma_energy_of_free_electrons_eV": 7.09, "least_unscreened_plasma_energy_over_polarisations_eV": 6.33, "polarisation_of_plasmon_and_onset": "along a", "lowest_plasmon_eV": 23.6, "interband_onset_eV": null, "reflectance_percent": {"450 nm": 49, "550 nm": 48, "633 nm": 53, "650 nm": 55}, "permittivity_at_633_nm": {"ε1": -2.8, "ε2": 15}, "interband_ε2": {"0.5 eV": 72, "0.75 eV": 23, "1 eV": 15, "1.25 eV": 15, "1.5 eV": 18, "2 eV": 14, "3 eV": 17, "5 eV": 22}, "plasmonic_quality_−ε1/ε2_at_633_nm": 0.19, "colour_CIELAB": {"L*": 75, "a*": 3, "b*": 0, "C*": 3}, "sunlight_absorbed_by_an_opaque_piece_percent": 35, "daylight_through_a_10_nm_film_percent": 28, "width_of_hyperbolic_range_eV": 0.0, "absorption_of_a_small_sphere_in_water_um2_per_um3": {"400 to 700 nm": 14, "700 to 1350 nm": 4.9}, "mean_interband_ε2_from_800_to_2500_nm": 22}, "structure": {"cell": {"a": 3.239, "b": 4.586, "c": 9.196}, "sites": [["Ta", "1a", 0, 0, 0], ["Ta", "1c", 0, 0, 0.5], ["Ta", "2r", 0, 0.5, 0.2561], ["Nb", "1f", 0.5, 0.5, 0], ["W", "1h", 0.5, 0.5, 0.5], ["W", "2s", 0.5, 0, 0.2505]], "relaxed_in": "r²SCAN", "starting_structure": "a calculated one from the Alexandria database"}, "ground_state": {"method": "r²SCAN", "program": "dft", "energy_above_hull_meV_per_atom": 15, "magnetic_order": "none"}, "notes_on_the_results": {"notes": ["The free electrons' plasma energy is 7.09 eV (7.9 along a, 7.0 along b and 6.3 along c). The plasmon is given for light polarised along a, where the crystal conducts best. That polarisation's ε₁ first rises through zero at 2.12 eV, but with an ε₂ of 15 that is too damped to count as a plasmon. The lowest zero that is sharp, or has little loss, is the plasmon at 23.60 eV.", "Up to 8 eV, the mean ε₂ of the transitions between bands has local peaks of 19 at 1.6 eV, 18 at 3.2 eV and 22 at 5.0 eV. For light polarised along a, the ε₂ of the transitions between bands is already over 1 at 0.3 eV, the lowest energy that is looked at, so no onset is given. A clear window, in which it stays under 1 just above the plasmon, is looked for only where the plasmon lies under 5 eV.", "Between 0.5 and 5 eV, a small sphere of it in water absorbs with its most prominent peak at 4.10 eV, where its cross-section for each volume is 27 μm² per μm³ and ε is 2.3 + 13i for the polarisation that absorbs most. The sphere's plasmon needs ε₁ near −3.5 and a small ε₂."]}, "run_times": {"this_property": ["r²SCAN single point with independent-particle optics (8 atoms, 420 k-points, 210-point k-mesh for the optics, 137 bands, k·p interpolation between the k-points): 1.9 min on 4 vCPUs (AMD EPYC)."]}}